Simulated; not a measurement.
{"formula": "BaSrFe4O8", "space_group": "P-31m", "property": "vacancy", "of": {"defect": "O vacancy", "site": ["O", "2c", "1/3", "2/3", 0], "charge": 0}, "method": {"name": "r²SCAN+U (U = 2.5 eV on Fe) supercell, relaxed in a fixed cell", "program": "dft", "known_error": ""}, "notes": ["It is in an antiferromagnetic supercell of 112 atoms that repeats every 10.9 Å.", "With a U, the energy of elemental O has a shift that is fitted to measured formation enthalpies.", "In the compound the chemical potential of O is at most its element's, and wherever it is lower, the vacancy costs less by as much.", "Only the neutral defect was calculated, though in a crystal with a gap a charged one may cost less.", "An element's sites are numbered in the order in which the structure lists them.", "The remaining notes are on the crystal's structure and ground state.", "In our tests on oxides, the gap in r²SCAN with a U missed measured ones by 0.5 eV on average, and was about as often too wide as too narrow.", "r²SCAN+U can choose the wrong magnetic order, or give one to a crystal that really has none."], "caution": "The crystal's structure or ground state is in some doubt; see the notes after the results.", "values": {"formation_energy_with_its_atom_put_in_its_element_eV": 3.22, "element_as": "O₂'s fitted energy", "change_of_net_moment_muB": 0.0}, "structure": {"cell": {"a": 5.457, "c": 8.084}, "sites": [["Ba", "1a", 0, 0, 0], ["Sr", "1b", 0, 0, 0.5], ["Fe", "4h", "1/3", "2/3", 0.2283], ["O", "2c", "1/3", "2/3", 0], ["O", "6k", 0.3389, 0, 0.2902]], "relaxed_in": "r²SCAN+U (U = 2.5 eV on Fe)", "starting_structure": "a measured one from the Crystallography Open Database"}, "ground_state": {"method": "r²SCAN+U", "program": "dft", "energy_above_hull_meV_per_atom": 0, "magnetic_order": "antiferromagnetic"}, "notes_on_the_results": {"notes": ["Of the sites that DFT relaxed, the cheapest is O1.", "Relaxing moves the nearest atoms: 2 Fe by 0.47 Å outwards.", "The crystal's gap in r²SCAN+U is 3.66 eV, and the vacancy leaves 2.0 electrons in it, about 0.8 eV above the valence band.", "Taken as a simple anion's, the vacancy frees two electrons. A U can hold them on single atoms, so relaxations were started with them on chosen atoms, and with none chosen. In the lowest, they go mainly to 2 Fe at 1.8 Å from the empty site. The moment within those atoms' spheres is 3.2 μB, against 3.6 in the crystal. Every start ended in that state. Other placements may be lower.", "A learned potential (PET-OMat) gave DFT its first guesses, and found no other low minimum by pushing the atoms around this vacancy. Also relaxed: O2, 1.05 eV higher (its largest move is Fe's 0.31 Å and its highest filled level lies about 0.9 eV above the valence band).", "The remaining notes are on the crystal's structure and ground state.", "Learned potentials relaxed some other structures of this formula and put them higher, and DFT didn't calculate them, so one may still be lower."]}, "run_times": {"this_property": ["The learned potential PET-OMat, relaxations of a supercell with a vacancy (111 atoms, 2 defect positions): 1.7 min on 16 vCPUs (AMD EPYC).", "r²SCAN+U relaxation in a fixed cell, 3 runs (3 k-points, spin-polarised): from 3.5 min to 3.9 min (both of those: 111 atoms, 7 steps) on 4 vCPUs (AMD EPYC 9R45), summing to 11 min.", "r²SCAN+U relaxation in a fixed cell, 2 runs (111 atoms, 3 k-points, spin-polarised, 6 steps): 2.2 to 4.0 min each on 16 vCPUs (Intel Xeon).", "r²SCAN+U relaxation in a fixed cell, 2 runs (111 atoms, 3 k-points, spin-polarised, 6 steps): 8 to 9 s each on one H100 GPU.", "r²SCAN+U single point, 2 runs (14 atoms, spin-polarised): 11 s (96 k-points) and 27 s (24 k-points) on 4 vCPUs.", "r²SCAN+U single point (111 atoms, 12 k-points, spin-polarised): 1.8 min on 16 vCPUs (Intel Xeon).", "Together these used 3.4 vCPU-hours and 17 s of an H100.", "Its runs, timed or not, include those on the perfect crystal, but not any shared ones behind its element's energy."]}}